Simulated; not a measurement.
{"formula": "InAl11O17", "space_group": "P6_3/mmc", "property": "surface energy and band edges", "of": {"face": "(1 0 -1 1)", "terminations": ["O, with 3 O (out of 5 O) at 0.13 Å, Al (out of AlO2) at 0.38 Å, 2 Al at 0.55 Å, Al (out of AlO2) at 0.75 Å, AlO4 (out of Al2O4) at 1.14 Å and 2 O at 1.33 Å beneath it as cut", "Al (out of Al2O4), with 2 O (out of AlO2) at 0.41 Å, 2 O (out of AlO2) at 0.72 Å, 2 O (out of 5 O) at 1.03 Å and In at 1.30 Å beneath it as cut"]}, "method": {"name": "r²SCAN on a slab", "program": "dft"}, "notes": ["The cut isn't flat, but goes round some atoms.", "The cut breaks 13.0 Al–O (1.78 to 2.03 Å) and 6.1 In–O (2.91 to 3.23 Å) bonds per nm², for the two new faces together.", "The slab's two sides differ, so its energy and stress are their means, and any pair of numbers is in the order of the terminations.", "The slab is bare and stoichiometric. A learned potential (PET-OMat) chose its cut.", "The remaining notes are on the crystal's structure and ground state.", "The gap in r²SCAN is typically 20 to 30% too narrow, by our tests."], "caution": "Some of these results are doubtful; see the notes after them.", "structure": {"cell": {"a": 5.597, "c": 22.855}, "sites": [["In", "2c", "1/3", "2/3", 0.25], ["Al", "2a", 0, 0, 0], ["Al", "4f", "1/3", "2/3", 0.5247], ["Al", "4f", "1/3", "2/3", 0.6752], ["Al", "12k", 0.1673, 0.3346, 0.1053], ["O", "2d", "1/3", "2/3", 0.75], ["O", "4e", 0, 0, 0.1396], ["O", "4f", "1/3", "2/3", 0.0548], ["O", "12k", 0.157, 0.314, 0.5491], ["O", "12k", 0.4985, 0.997, 0.1436]], "relaxed_in": "r²SCAN", "starting_structure": "a calculated one from the Materials Project", "slab": {"atoms": 290, "thickness_A": 23.7, "surface_cell": {"a": 5.6, "b": 23.53, "gamma": 83.2}}}, "values": {"mean_surface_energy_J_per_m2": null, "ionisation_energy_eV": null, "electron_affinity_eV": null}, "ground_state": {"method": "r²SCAN", "program": "dft", "energy_above_hull_meV_per_atom": 38, "magnetic_order": "none"}, "notes_on_the_results": {"notes": ["As cut, the slab has an electric field inside, from a polar cut or from charge that passes between its sides, and it wasn't relaxed. Another termination of this face needn't have one. Such a field tilts a slab's levels, and makes its energy depend on its thickness. So its figures are unreliable, and none is given as a value."], "on_the_method": {"known_error": "None applies, since it gives no value."}}, "run_times": {"this_property": ["The learned potential PET-OMat, first guess at the structure, which DFT may not use (58 atoms): 18 s on 4 vCPUs (AMD EPYC).", "The learned potential PET-OMat, screening and relaxations of candidate slabs, 6 runs: from 9 s (at most 128 atoms) to 20 min (at most 200 atoms, 5 faces) on 16 vCPUs, summing to 51 min.", "r²SCAN single point, 17 runs: from 23 s (174 atoms, 3 k-points, cell with vacuum) to 27 min (290 atoms, 30 k-points, cell with vacuum) on 16 vCPUs (AMD EPYC), summing to 1.9 h.", "r²SCAN single point, 2 runs (58 atoms): 45 s (20 k-points) and 45 s (24 k-points) on 4 vCPUs.", "r²SCAN relaxation in a fixed cell, 7 runs (cell with vacuum): from 45 s (174 atoms, 3 k-points, 7 steps) to 17 min (290 atoms, 14 k-points, 8 steps) on 16 vCPUs (AMD EPYC), summing to 29 min.", "r²SCAN single point with band energies, 2 runs (cell with vacuum): 3.5 min (290 atoms, 4 k-points, bands at 13 k-points) and 5.3 min (232 atoms, 12 k-points, bands at 18 k-points) on 16 vCPUs (AMD EPYC).", "r²SCAN single point with band energies (58 atoms, 16 k-points, bands at 1 k-point): 16 s on 4 vCPUs (AMD EPYC).", "HSE06 single point with band energies (58 atoms, 16 k-points, bands at 1 k-point): 41 s on 16 vCPUs (AMD EPYC).", "HSE06 single point, 2 runs (cell with vacuum): 3.1 min (116 atoms, 6 k-points) and 3.2 min (174 atoms, 3 k-points) on 16 vCPUs (AMD EPYC).", "Together these used 57 vCPU-hours.", "These runs were for 5 cuts of its faces together."]}}